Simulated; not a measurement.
{"formula": "RbNa3(O2)4", "space_group": "I4/mmm", "property": "band gap", "method": {"name": "HSE06, without phonons or spin–orbit coupling", "program": "dft", "known_error": "We have no test on such magnets, and in our tests on 44 magnetic insulators of 3d metals HSE06 missed the measured gap by 0.7 eV on average."}, "notes": ["The least direct gap is taken within one spin.", "Coordinates of k are in the reciprocal axes of the conventional cell.", "The remaining notes are on the crystal's structure and ground state.", "r²SCAN can give a metal moments that are too large, or that the real one lacks, and can choose the wrong order."], "caution": "The crystal's structure or ground state is in some doubt; see the notes after the results.", "values": {"band_gap_eV": 1.02, "gap_type": "indirect", "valence_top_at": "zone-boundary point k = (0, 0, 1)", "conduction_bottom_at": "Γ", "least_direct_gap_eV": 1.2, "least_direct_gap_at": "Γ", "sizes_of_the_largest_moments_within_atomic_spheres_μB": {"O": 0.32}}, "structure": {"cell": {"a": 6.471, "c": 8.469}, "sites": [["Rb", "2a", 0, 0, 0], ["Na", "2b", 0, 0, 0.5], ["Na", "4d", 0, 0.5, 0.25], ["O", "16m", 0.2344, 0.2344, 0.3272]], "relaxed_in": "r²SCAN", "starting_structure": "a calculated one from the Alexandria database"}, "ground_state": {"method": "r²SCAN", "program": "dft", "energy_above_hull_meV_per_atom": 27, "band_gap_eV": 0.0, "magnetic_order": "ferromagnetic", "kind_of_order_is_decided_in_this_method": false}, "notes_on_the_results": {"notes": ["Both edges belong to the minority spin.", "The structure was relaxed as a metal's, since r²SCAN leaves it no gap.", "The remaining notes are on the crystal's structure and ground state.", "The magnetic order is undecided, since the lowest states are too close to rank with confidence.", "The crystal's O₂ or O₃ groups have unpaired electrons, which r²SCAN spreads into a band. The superoxides of K, Rb and Cs are really insulators (Kováčik et al., 2012, arXiv:1206.1423), and this crystal may well be one too."]}, "run_times": {"this_property": ["HSE06 single point with band energies, 2 runs (12 atoms, 5×5×5 k-mesh, spin-polarised): 21 s (bands at 3 k-points) and 86 s (bands at 11 k-points) on 16 vCPUs."]}}